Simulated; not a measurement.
{"material": "amorphous Sb₁₉Ga₁₃Se₆₈", "family": "chalcogenide glasses", "design": {"Ge": 0, "As": 0, "Sb": 19, "Si": 0, "Ga": 13, "chalcogens": {"Se": 100}}, "nominal_atomic_percent": {"Sb": 19, "Ga": 13, "Se": 68.0}, "method": "One small cell of this glass, which a learned potential quenched from the melt. r²SCAN-D3 in the DFT code relaxed the atoms without spin, in a cell whose volume the potential had set, and HSE06 was run on the result. A gap lies between a cell's highest filled and lowest empty levels at Γ. The gap without tail states leaves about four orbitals per hundred atoms out of each band. The formation energy is from the elements' crystals, with no correction. The quench is many orders of magnitude faster than any real melt's, and the glass has no hydrogen or pores, so a deposited film may be denser or lighter. This composition may crystallise or unmix when it is really melted. In tests r²SCAN-D3 lowered the potential's resting cells by 20 to 75 meV/atom, so the potential's structures are approximate. No glass with Sb and without Ge was compared with measurements. In such selenides this potential has given Sb four Se at 2.72 Å, where measured Ge–Ga–Sb–Se glasses have three at 2.58 Å, so this network may be its artefact.", "check_against_measurements": "None of these values has been checked against measurements.", "atoms_in_the_cell": {"Ga": 11, "Sb": 15, "Se": 55}, "shows_crystalline_order": false, "formation_energy_ev_per_atom": -0.27, "relaxation": {"converged": true, "steps": 35, "energy_change_ev": -4.377, "largest_force_left_ev_per_angstrom": 0.03}, "structure_from_the_learned_potential": {"cubic_cell_side_angstrom": 13.26, "positions_angstrom": {"Ga": [[12.912, 1.76, 12.471], [4.394, 2.205, 3.777], [7.925, 0.392, 0.614], [5.387, 2.874, 0.197], [10.587, 4.46, 12.458], [10.141, 9.318, 4.722], [6.8, 6.464, 12.446], [4.29, 10.415, 8.523], [4.148, 12.999, 1.149], [0.951, 4.902, 13.139], [10.094, 10.55, 0.945]], "Sb": [[7.229, 8.279, 2.97], [3.848, 8.025, 4.966], [8.952, 0.545, 8.936], [4.231, 3.545, 7.371], [10.771, 5.931, 5.398], [7.054, 10.245, 11.117], [5.174, 7.094, 9.06], [10.094, 8.921, 8.375], [3.682, 6.461, 1.108], [11.878, 4.598, 8.814], [2.279, 10.583, 2.828], [11.636, 1.173, 6.053], [2.328, 12.797, 6.502], [12.55, 8.327, 0.124], [9.465, 6.542, 2.113]], "Se": [[8.99, 10.763, 3.104], [3.664, 1.408, 12.808], [5.905, 12.629, 10.853], [1.955, 7.005, 12.421], [2.575, 7.122, 8.146], [8.642, 0.141, 6.32], [12.411, 6.783, 7.502], [12.784, 4.346, 4.438], [6.078, 5.318, 7.254], [12.056, 5.076, 1.006], [9.197, 12.05, 12.526], [8.344, 4.881, 0.294], [5.491, 6.404, 3.693], [7.495, 2.036, 5.542], [9.635, 4.129, 7.503], [13.173, 8.995, 10.908], [8.132, 10.679, 8.755], [4.645, 10.284, 3.953], [2.121, 13.13, 10.366], [7.647, 7.209, 10.327], [4.847, 4.974, 12.248], [11.171, 10.43, 6.565], [1.565, 1.167, 8.455], [2.275, 4.411, 1.817], [1.005, 3.379, 11.348], [3.194, 10.859, 0.464], [6.328, 12.505, 1.962], [4.435, 9.362, 10.712], [11.681, 7.793, 3.609], [5.736, 8.884, 7.25], [8.583, 7.778, 5.768], [12.483, 10.728, 1.121], [11.305, 0.368, 2.129], [10.675, 2.201, 11.793], [5.413, 0.932, 5.586], [9.351, 1.65, 2.187], [11.51, 0.71, 8.608], [2.809, 0.611, 2.98], [11.407, 10.331, 10.258], [1.963, 7.909, 2.948], [9.013, 4.666, 3.858], [7.263, 2.001, 12.239], [0.221, 3.076, 6.295], [10.876, 6.048, 10.712], [5.228, 12.646, 8.588], [3.298, 4.007, 5.016], [6.077, 3.184, 2.43], [2.117, 10.417, 7.52], [0.188, 12.815, 11.598], [9.885, 8.391, 13.061], [2.371, 4.867, 8.75], [8.341, 3.1, 9.263], [0.025, 12.556, 5.317], [6.157, 8.427, 0.506], [13.133, 1.754, 1.609]]}}, "structure_relaxed_by_dft": {"cubic_cell_side_angstrom": 13.26, "positions_angstrom": {"Ga": [[12.446, 1.67, 12.461], [4.503, 1.877, 3.806], [8.007, 0.543, 0.749], [4.597, 3.586, 0.819], [10.422, 4.579, 12.896], [10.317, 9.623, 5.131], [7.069, 6.414, 12.673], [4.095, 10.293, 7.932], [4.178, 13.067, 1.039], [0.902, 4.722, 13.068], [10.21, 10.804, 1.425]], "Sb": [[6.545, 8.799, 2.784], [3.536, 8.001, 4.852], [9.199, 0.236, 8.876], [4.729, 3.035, 7.639], [11.302, 6.218, 5.57], [6.559, 10.864, 10.729], [5.233, 6.791, 8.453], [9.981, 8.923, 8.55], [3.445, 6.957, 0.609], [11.625, 4.223, 9.308], [1.97, 10.75, 2.515], [11.627, 1.61, 6.057], [2.238, 12.793, 6.266], [12.692, 8.346, 0.309], [9.291, 7.028, 2.578]], "Se": [[9.164, 10.979, 3.573], [4.513, 1.582, 12.602], [5.841, 13.172, 9.611], [1.664, 6.707, 11.914], [2.722, 6.454, 7.986], [9.126, 12.917, 6.276], [12.139, 6.594, 8.001], [0.166, 4.766, 4.959], [5.998, 5.054, 6.672], [12.184, 5.123, 1.104], [9.253, 12.107, 12.938], [8.388, 5.081, 0.935], [5.25, 6.63, 3.373], [7.647, 1.335, 5.412], [9.506, 4.152, 7.825], [13.028, 9.071, 11.014], [7.802, 10.394, 8.511], [4.403, 10.273, 3.85], [1.999, 12.707, 10.227], [8.123, 6.376, 10.494], [5.059, 5.154, 12.284], [11.291, 10.634, 7.061], [1.879, 0.978, 8.49], [2.55, 4.653, 1.696], [1.091, 2.834, 11.665], [3.167, 11.052, 0.235], [6.356, 12.447, 2.035], [4.333, 9.654, 10.222], [11.751, 8.095, 3.822], [5.516, 8.702, 6.665], [9.048, 7.82, 6.31], [12.639, 10.862, 1.168], [11.004, 0.514, 2.593], [10.33, 2.491, 11.696], [6.066, 13.175, 4.49], [9.203, 1.958, 2.243], [11.684, 1.046, 8.616], [2.761, 0.787, 2.632], [11.718, 10.965, 10.74], [1.7, 8.141, 2.507], [9.669, 4.869, 4.103], [6.866, 1.706, 12.194], [0.16, 3.441, 6.88], [10.411, 6.216, 11.077], [5.124, 12.454, 7.453], [3.188, 2.682, 5.601], [6.047, 3.228, 2.647], [1.868, 10.311, 7.092], [0.041, 12.595, 11.564], [10.006, 8.528, 0.389], [2.99, 4.4, 9.086], [8.052, 2.585, 8.767], [13.133, 13.009, 5.125], [6.457, 8.635, 0.178], [12.885, 1.4, 1.503]]}}, "run_times": ["a learned potential's quench at 0.5 K/ps in LAMMPS, 4 melts to a run, 4 runs (400 atoms): 5,895 to 6,085 s each on 4 vCPUs (AMD EPYC).", "a learned potential's quench of 6 small cells in LAMMPS (81 atoms): 250 s on 4 vCPUs (AMD EPYC).", "r²SCAN-D3 relaxation, 6 runs (81 to 82 atoms): 182 to 707 s each on 16 vCPUs (AMD EPYC, Intel Xeon).", "r²SCAN-D3 single point, 6 runs (81 to 82 atoms): 9 to 19 s each on 16 vCPUs (AMD EPYC, Intel Xeon).", "HSE06 single point, 6 runs (81 to 82 atoms): 28 to 120 s each on 16 vCPUs (AMD EPYC, Intel Xeon)."]}